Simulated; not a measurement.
{"formula": "VW3(PO4)6", "space_group": "P1", "property": "electric field gradients and quadrupole couplings", "method": {"name": "r²SCAN+U (U = 1 eV on V and 3 eV on W)", "program": "dft", "known_error": "In our tests on 74 crystals, none a known magnet or with a U, 83 quadrupole couplings lay typically 10% from the measured ones, but small ones can be far off, and in four salts with nearly degenerate d orbitals Fe's Mössbauer splittings were mostly 1.6 to 3 times too large."}, "notes": ["The gradients are for atoms at rest. Vzz is the tensor's principal value of largest size. A coupling is the size of eQVzz/h, for the isotope's tabulated quadrupole moment Q (Stone, IAEA, INDC(NDS)-0833, 2021). A site's number counts its element's sites in the structure's order.", "Spin–orbit coupling is left out, which can move the gradients at and beside W. In our tests it moved some heavy elements' by next to nothing, and Bi's in Bi₂Se₃ by over half.", "We haven't compared a gradient at W1, W2 and W3 with measurement, so the known error doesn't cover it.", "The gradients are those of the magnetic state, whose order, uneven filling of the orbitals or slight distortion can give a site a gradient or an asymmetry that the structure's symmetry forbids. Where it makes a site's atoms differ, the largest is given. An NQR line leaves out the hyperfine field of that order, which would split it.", "The remaining notes are on the crystal's structure and ground state.", "The gap in r²SCAN+U may be too narrow, but a U on Mo or W can also open a gap in a crystal that is really a metal.", "The magnetic orders were compared without spin–orbit coupling, which is strong on W, and can change which is lowest.", "r²SCAN+U can choose the wrong magnetic order, or give one to a crystal that really has none.", "With a U, an order of the d orbitals can distort a crystal far more than it really does."], "caution": "Some of these results are doubtful; see the notes after them.", "values": {"sites": {"V": {"Vzz_1e21_V_per_m2": -7.45, "asymmetry": 0.81, "Vzz_axis": "at 87° to its shortest bond (to O)", "isotope": "51V", "quadrupole_coupling_size_MHz": 9.37, "highest_NQR_line_MHz": 1.87}, "W1": {"Vzz_1e21_V_per_m2": 14.6, "asymmetry": 0.48}, "W2": {"Vzz_1e21_V_per_m2": 19.5, "asymmetry": 0.46}, "W3": {"Vzz_1e21_V_per_m2": 20.5, "asymmetry": 0.62}, "P1": {"Vzz_1e21_V_per_m2": -3.96, "asymmetry": 0.69}, "P2": {"Vzz_1e21_V_per_m2": 3.31, "asymmetry": 0.94}, "P3": {"Vzz_1e21_V_per_m2": -2.84, "asymmetry": 0.57}, "P4": {"Vzz_1e21_V_per_m2": -3.37, "asymmetry": 0.82}, "P5": {"Vzz_1e21_V_per_m2": -4.04, "asymmetry": 0.64}, "P6": {"Vzz_1e21_V_per_m2": -3.4, "asymmetry": 0.83}, "O1": {"Vzz_1e21_V_per_m2": 11.1, "asymmetry": 0.09, "isotope": "17O", "quadrupole_coupling_size_MHz": 6.89, "highest_NQR_line_MHz": 2.06}, "O2": {"Vzz_1e21_V_per_m2": 11.1, "asymmetry": 0.39, "isotope": "17O", "quadrupole_coupling_size_MHz": 6.89, "highest_NQR_line_MHz": 2.01}, "O3": {"Vzz_1e21_V_per_m2": 9.53, "asymmetry": 0.17, "isotope": "17O", "quadrupole_coupling_size_MHz": 5.9, "highest_NQR_line_MHz": 1.76}, "O4": {"Vzz_1e21_V_per_m2": 10.0, "asymmetry": 0.14, "isotope": "17O", "quadrupole_coupling_size_MHz": 6.19, "highest_NQR_line_MHz": 1.85}, "O5": {"Vzz_1e21_V_per_m2": 9.34, "asymmetry": 0.12, "isotope": "17O", "quadrupole_coupling_size_MHz": 5.78, "highest_NQR_line_MHz": 1.73}, "O6": {"Vzz_1e21_V_per_m2": 10.6, "asymmetry": 0.15, "isotope": "17O", "quadrupole_coupling_size_MHz": 6.53, "highest_NQR_line_MHz": 1.95}, "O7": {"Vzz_1e21_V_per_m2": 9.53, "asymmetry": 0.14, "isotope": "17O", "quadrupole_coupling_size_MHz": 5.9, "highest_NQR_line_MHz": 1.76}, "O8": {"Vzz_1e21_V_per_m2": 11.1, "asymmetry": 0.19, "isotope": "17O", "quadrupole_coupling_size_MHz": 6.88, "highest_NQR_line_MHz": 2.05}, "O9": {"Vzz_1e21_V_per_m2": 9.6, "asymmetry": 0.13, "isotope": "17O", "quadrupole_coupling_size_MHz": 5.94, "highest_NQR_line_MHz": 1.78}, "O10": {"Vzz_1e21_V_per_m2": 11.0, "asymmetry": 0.24, "isotope": "17O", "quadrupole_coupling_size_MHz": 6.81, "highest_NQR_line_MHz": 2.02}, "O11": {"Vzz_1e21_V_per_m2": 10.6, "asymmetry": 0.16, "isotope": "17O", "quadrupole_coupling_size_MHz": 6.59, "highest_NQR_line_MHz": 1.97}, "O12": {"Vzz_1e21_V_per_m2": 9.9, "asymmetry": 0.04, "isotope": "17O", "quadrupole_coupling_size_MHz": 6.13, "highest_NQR_line_MHz": 1.84}, "O13": {"Vzz_1e21_V_per_m2": 10.5, "asymmetry": 0.07, "isotope": "17O", "quadrupole_coupling_size_MHz": 6.52, "highest_NQR_line_MHz": 1.95}, "O14": {"Vzz_1e21_V_per_m2": 11.0, "asymmetry": 0.38, "isotope": "17O", "quadrupole_coupling_size_MHz": 6.82, "highest_NQR_line_MHz": 1.99}, "O15": {"Vzz_1e21_V_per_m2": 10.6, "asymmetry": 0.37, "isotope": "17O", "quadrupole_coupling_size_MHz": 6.58, "highest_NQR_line_MHz": 1.93}, "O16": {"Vzz_1e21_V_per_m2": 10.4, "asymmetry": 0.1, "isotope": "17O", "quadrupole_coupling_size_MHz": 6.43, "highest_NQR_line_MHz": 1.93}, "O17": {"Vzz_1e21_V_per_m2": 10.9, "asymmetry": 0.15, "isotope": "17O", "quadrupole_coupling_size_MHz": 6.76, "highest_NQR_line_MHz": 2.02}, "O18": {"Vzz_1e21_V_per_m2": 10.1, "asymmetry": 0.1, "isotope": "17O", "quadrupole_coupling_size_MHz": 6.27, "highest_NQR_line_MHz": 1.88}, "O19": {"Vzz_1e21_V_per_m2": 10.6, "asymmetry": 0.06, "isotope": "17O", "quadrupole_coupling_size_MHz": 6.55, "highest_NQR_line_MHz": 1.96}, "O20": {"Vzz_1e21_V_per_m2": 9.43, "asymmetry": 0.01, "isotope": "17O", "quadrupole_coupling_size_MHz": 5.84, "highest_NQR_line_MHz": 1.75}, "O21": {"Vzz_1e21_V_per_m2": 9.45, "asymmetry": 0.04, "isotope": "17O", "quadrupole_coupling_size_MHz": 5.85, "highest_NQR_line_MHz": 1.75}, "O22": {"Vzz_1e21_V_per_m2": 10.1, "asymmetry": 0.05, "isotope": "17O", "quadrupole_coupling_size_MHz": 6.26, "highest_NQR_line_MHz": 1.88}, "O23": {"Vzz_1e21_V_per_m2": 9.48, "asymmetry": 0.03, "isotope": "17O", "quadrupole_coupling_size_MHz": 5.87, "highest_NQR_line_MHz": 1.76}, "O24": {"Vzz_1e21_V_per_m2": 10.5, "asymmetry": 0.2, "isotope": "17O", "quadrupole_coupling_size_MHz": 6.48, "highest_NQR_line_MHz": 1.93}}}, "structure": {"cell": {"a": 8.567, "b": 8.569, "c": 8.826, "alpha": 61.15, "beta": 89.96, "gamma": 60.05}, "sites": [["V", "1a", 0, 0, 0], ["W", "1a", 0.2885, 0.4285, 0.8613], ["W", "1a", 0.4982, 0.9923, 0.5044], ["W", "1a", 0.7822, 0.437, 0.352], ["P", "1a", 0.1055, 0.5028, 0.1789], ["P", "1a", 0.1741, 0.9303, 0.684], ["P", "1a", 0.3916, 0.9291, 0.1793], ["P", "1a", 0.6177, 0.206, 0.6836], ["P", "1a", 0.6713, 0.2181, 0.1748], ["P", "1a", 0.8925, 0.4948, 0.6825], ["O", "1a", 0.0162, 0.1384, 0.5092], ["O", "1a", 0.0852, 0.4622, 0.7124], ["O", "1a", 0.111, 0.6828, 0.1583], ["O", "1a", 0.1375, 0.4848, 0.0111], ["O", "1a", 0.1663, 0.9378, 0.8491], ["O", "1a", 0.1753, 0.7435, 0.6982], ["O", "1a", 0.199, 0.972, 0.1435], ["O", "1a", 0.2591, 0.2854, 0.3512], ["O", "1a", 0.3648, 0.8993, 0.6519], ["O", "1a", 0.3998, 0.1167, 0.0337], ["O", "1a", 0.4512, 0.8893, 0.366], ["O", "1a", 0.4527, 0.3568, 0.7279], ["O", "1a", 0.4894, 0.3979, 0.0105], ["O", "1a", 0.5504, 0.0883, 0.6494], ["O", "1a", 0.5503, 0.7277, 0.188], ["O", "1a", 0.6228, 0.098, 0.3435], ["O", "1a", 0.6291, 0.3615, 0.5066], ["O", "1a", 0.7283, 0.3412, 0.2187], ["O", "1a", 0.7436, 0.7125, 0.6563], ["O", "1a", 0.7993, 0.0453, 0.8387], ["O", "1a", 0.8287, 0.0585, 0.1488], ["O", "1a", 0.8485, 0.5164, 0.4981], ["O", "1a", 0.8814, 0.3202, 0.8324], ["O", "1a", 0.9124, 0.5365, 0.1855]], "relaxed_in": "r²SCAN+U (U = 1 eV on V and 3 eV on W)", "starting_structure": "a calculated one from the Materials Project"}, "ground_state": {"method": "r²SCAN+U", "program": "dft", "energy_above_hull_meV_per_atom": 3, "magnetic_order": "ferromagnetic", "kind_of_order_is_decided_in_this_method": false}, "notes_on_the_results": {"notes": ["By Löwdin's projections, V's d orbitals hold 3.10 electrons, and dxy + dx²−y² − (dxz + dyz)/2 − dz² is −0.50, with z along the axis of Vzz. These counts move charge from anions to cations, so they compare only between sites with like neighbours, and to about 0.03 electron. A positive imbalance makes Vzz more positive, but uneven p orbitals, which aren't counted, often outweigh it.", "Where the asymmetry is near 1, Vzz's sign and axis say little.", "The remaining notes are on the crystal's structure and ground state.", "The crystal's relaxation began in space group R3 with 34 atoms in the primitive cell, and didn't keep that symmetry.", "The magnetic order is undecided, since an order that lay near or below parallel spins in rougher runs has no final run on this structure.", "The electrons with a U may settle in several states, and this is the lowest that a search found in this cell."]}, "run_times": {"this_property": ["r²SCAN+U single point with electric field gradients (68 atoms, 64 k-points, spin-polarised): 12 min on 16 vCPUs (AMD EPYC).", "r²SCAN+U single point (68 atoms, 64 k-points, spin-polarised): 29 min on 16 vCPUs (AMD EPYC).", "Together these used 11 vCPU-hours."]}}